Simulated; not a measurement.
{"formula": "NaCaIrH6", "space_group": "F-43m", "property": "surface energy and band edges", "of": {"face": "(1 1 1)", "terminations": ["CaH3, with Ir at 0.98 Å beneath it as cut", "NaH3, with Ir at 0.98 Å beneath it as cut"]}, "method": {"name": "r²SCAN on a slab", "program": "dft"}, "notes": ["The cut breaks 13.5 Ca–H (2.54 Å) and 13.5 Na–H (2.54 Å) bonds per nm², for the two new faces together.", "The slab's two sides differ, so its energy and stress are their means, and any pair of numbers is in the order of the terminations.", "The slab is bare and stoichiometric. A learned potential (PET-OMat) chose its cut.", "The values leave out spin–orbit coupling.", "The remaining notes are on the crystal's structure and ground state.", "The gap in r²SCAN is typically 20 to 30% too narrow, by our tests.", "With spin–orbit coupling a gap in r²SCAN is usually too narrow, so it needn't be nearer the real one than the gap without."], "caution": "Some of these results are doubtful; see the notes after them.", "structure": {"cell": {"a": 7.175}, "sites": [["Na", "4a", 0, 0, 0], ["Ca", "4b", 0.5, 0.5, 0.5], ["Ir", "4c", 0.25, 0.25, 0.25], ["H", "24g", 0.0177, 0.25, 0.25]], "relaxed_in": "r²SCAN", "starting_structure": "a calculated one from the Materials Project", "slab": {"atoms": 45, "thickness_A": 20.7, "surface_cell": {"a": 5.07, "b": 5.07, "gamma": 120.0}}}, "values": {"mean_surface_energy_J_per_m2": null, "ionisation_energy_eV": null, "electron_affinity_eV": null}, "ground_state": {"method": "r²SCAN", "program": "dft", "energy_above_hull_meV_per_atom": 0, "magnetic_order": "none"}, "notes_on_the_results": {"notes": ["Those differ slightly, which adds to the error of any difference between the runs, and can by itself fail a check.", "As cut, the slab has an electric field inside, from a polar cut or from charge that passes between its sides, and it wasn't relaxed. Another termination of this face needn't have one. Such a field tilts a slab's levels, and makes its energy depend on its thickness. So its figures are unreliable, and none is given as a value."], "on_the_method": {"known_error": "None applies, since it gives no value."}}, "run_times": {"this_property": ["The learned potential PET-OMat, first guess at the structure, which DFT may not use (9 atoms): 8 s on 4 vCPUs (AMD EPYC).", "The learned potential PET-OMat, screening and relaxations of candidate slabs, 3 runs (at most 128 atoms): from 72 s (1 face) to 3.7 min (8 faces) on 16 vCPUs, summing to 6.6 min.", "r²SCAN single point (45 atoms, 16 k-points, cell with vacuum): 63 s on 4 vCPUs (AMD EPYC).", "r²SCAN single point (45 atoms, 121 k-points, cell with vacuum): 39 s on 16 vCPUs (AMD EPYC).", "r²SCAN single point, 6 runs: from 8 s (9 atoms, 96 k-points) to 53 s (9 atoms, 1,936 k-points) on 4 vCPUs (AMD EPYC), summing to 2.4 min.", "r²SCAN single point, 2 runs (cell with vacuum): 19 s (63 atoms, 12 k-points) and 34 s (99 atoms, 8 k-points) on 16 vCPUs (AMD EPYC).", "r²SCAN relaxation in a fixed cell, 2 runs (12 k-points, cell with vacuum): 11 s (45 atoms, 5 steps) and 22 s (63 atoms, 2 steps) on 16 vCPUs (AMD EPYC).", "r²SCAN single point with band energies (63 atoms, 12 k-points, bands at 22 k-points, cell with vacuum): 48 s on 16 vCPUs (AMD EPYC).", "r²SCAN single point with band energies (9 atoms, 4×4×4 k-mesh, bands at 1 k-point): 5 s on 4 vCPUs (AMD EPYC).", "HSE06 single point with band energies (9 atoms, 4×4×4 k-mesh, bands at 1 k-point): 9 s on 16 vCPUs (AMD EPYC).", "HSE06 single point (45 atoms, 6 k-points, cell with vacuum): 37 s on 16 vCPUs (AMD EPYC).", "Together these used 3.0 vCPU-hours.", "These runs were for 3 cuts of its faces together."]}}